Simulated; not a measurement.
{"formula": "AcGaF6", "space_group": "R-3m", "property": "elastic stiffness", "method": {"name": "r²SCAN, from the stresses under strains of about 1% with the atoms relaxed, at 0 K", "program": "dft", "known_error": "In our tests of r²SCAN on semiconductors and insulators without moments, the bulk modulus was typically 6% from the measured one (167 crystals), and the shear modulus 4%, mostly too high (57)."}, "notes": ["The constants are the independent ones, in Voigt's notation, with x along a and y in the plane of a and b.", "The first three moduli are a polycrystal's, as Hill's means of Reuss's and Voigt's bounds, and they give the sound speeds and the Debye temperature. The hydrostatic bulk modulus is a single crystal's, in the limit of zero pressure. The minimum conductivity is Cahill's estimate of what vibrations alone would carry in the same solid fully disordered, at high temperature, and isn't the crystal's.", "An elastically stable crystal can still have unstable vibrations.", "The values leave out spin–orbit coupling.", "The remaining notes are on the crystal's structure and ground state.", "The gap of a halide in r²SCAN is typically 25 to 35% too narrow, by our tests."], "values": {"bulk_modulus_GPa": 111, "shear_modulus_GPa": 45.0, "young_modulus_GPa": 119, "poisson_ratio": 0.32, "elastically_stable": true, "elastic_constants_GPa": {"C11": 175, "C12": 83.0, "C13": 64.3, "C33": 229, "C44": 33.9, "C14": -2.8}, "density_g_per_cm3": 6.67, "hydrostatic_bulk_modulus_GPa": 111, "bulk_modulus_bounds_GPa": [111, 111], "shear_modulus_bounds_GPa": [42.9, 47.1], "universal_anisotropy_index": 0.49, "bulk_over_shear_modulus": 2.46, "young_moduli_along_x_y_z_GPa": [129, 129, 197], "linear_compressibilities_along_x_y_z_per_TPa": [3.25, 3.25, 2.54], "longitudinal_sound_speed_km_per_s": 5.06, "transverse_sound_speed_km_per_s": 2.6, "mean_sound_speed_km_per_s": 2.91, "debye_temperature_K": 371, "minimum_lattice_thermal_conductivity_W_per_m_K": 1.0}, "structure": {"cell": {"a": 7.144, "c": 6.942}, "sites": [["Ga", "3a", 0, 0, 0], ["Ac", "3b", 0, 0, 0.5], ["F", "18h", 0.1192, 0.8808, 0.1689]], "relaxed_in": "r²SCAN", "starting_structure": "a calculated one from the Open Quantum Materials Database"}, "ground_state": {"method": "r²SCAN", "program": "dft", "energy_above_hull_meV_per_atom": 1, "magnetic_order": "none"}, "run_times": {"this_property": ["r²SCAN relaxation in a fixed cell for the elastic constants, 4 runs (8 atoms, 160 k-points, 4 steps): 46 to 67 s each on 4 vCPUs (Intel Xeon), summing to 4.1 min."]}}